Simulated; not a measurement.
{"formula": "CaVTeO6", "space_group": "P-31c", "property": "band gap and magnetic moments under pressure", "method": {"name": "r²SCAN, from cells of slightly less and more volume with the shape and atoms relaxed, at 0 K", "program": "dft", "known_error": "In our tests of r²SCAN on nine mostly stiff crystals without moments, the gap's dE/d ln V was on average 1.0 eV from the measured one and its dE/dP 7 meV per GPa, though a soft crystal's error per GPa can be many times that, and those tests say nothing of a magnet's slopes."}, "notes": ["The slopes leave out spin–orbit coupling, which can change them.", "The remaining notes are on the crystal's structure and ground state.", "r²SCAN can choose the wrong magnetic order, or give one to a crystal that really has none."], "caution": "Some of these results are doubtful; see the notes after them.", "structure": {"cell": {"a": 5.126, "c": 10.03}, "sites": [["Ca", "2b", 0, 0, 0], ["V", "2c", "1/3", "2/3", 0.25], ["Te", "2d", "2/3", "1/3", 0.25], ["O", "12i", 0.0008, 0.3758, 0.6437]], "relaxed_in": "r²SCAN", "starting_structure": "a calculated one from the Alexandria database"}, "values": {"gap_slope_with_pressure_meV_per_GPa": -6.7, "gap_slope_with_log_volume_eV": 0.66, "least_direct_gap_slope_with_log_volume_eV": 0.3, "log_moment_slope_with_log_volume": 0.31, "hydrostatic_bulk_modulus_GPa": 99.1}, "ground_state": {"method": "r²SCAN", "program": "dft", "energy_above_hull_meV_per_atom": 38, "band_gap_eV": 0.78, "band_gap_with_spin_orbit_eV": 0.78, "magnetic_order": "antiferromagnetic"}, "notes_on_the_results": {"notes": ["With 2% less and more volume (steps of 0.02 in ln V), and the shape and atoms relaxed, in the same magnetic order, the pressure changes by +2.08 and −1.89 GPa, which is a bulk modulus of 99.1 GPa. Each 1% of volume changes a by 0.16% and c by 0.68%.", "The r²SCAN gap changes by −13 meV when squeezed and by +13 meV when stretched, so dE/d ln V is 0.66 eV and dE/dP is −6.7 meV per GPa.", "The least direct gap changes by −5 meV when squeezed and by +6 meV when stretched, so its dE/d ln V is 0.30 eV and its dE/dP is −3.0 meV per GPa.", "The integral of the spin density's size, which is 0.13 μB per atom, changes by −0.63% when squeezed and by +0.61% when stretched, so d ln m/d ln V is 0.31.", "A slope of under 1 eV in the volume is within the method's error, so even its sign is unsure.", "The remaining notes are on the crystal's structure and ground state.", "In its magnetic order, a distortion strains the crystal by up to 1.7% and shifts atoms by up to 0.05 Å, which is averaged out in the structure that is given.", "Without a U, the gap in r²SCAN of a compound with moments on an open d shell can be several times too narrow."]}, "run_times": {"this_property": ["r²SCAN relaxation in a fixed cell, 9 runs (36 atoms, 90 k-points, spin-polarised): from 61 s (4 steps) to 1.7 min (6 steps) on 16 vCPUs (AMD EPYC), summing to 11 min.", "r²SCAN single point with band energies, 3 runs (36 atoms, 90 k-points, bands at 57 k-points, spin-polarised): 48 to 77 s each on 16 vCPUs (AMD EPYC), summing to 3.0 min.", "Together these used 3.8 vCPU-hours."]}}